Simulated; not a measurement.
{"material": "RhAs on β-Ga₂O₃(100)", "family": "contacts to zinc oxide and gallium oxide", "design": {"semiconductor": "beta-Ga2O3", "face": "(100)", "contact": "RhAs"}, "name": "RhAs on β-Ga₂O₃(100)", "semiconductor": "beta-Ga2O3", "semiconductor_face": "(100)", "contact": "RhAs", "contact_structure": "relaxed from COD 9017395", "contact_space_group": "Pnma", "spin": "none, so any magnetic order is left out", "terminating_element": null, "segregated_element": null, "method": "Periodic cells of alternating semiconductor and contact, each with two interfaces and its own orientation of the contact, which takes the strain. The learned potential PET-MAD chose each cell's endings and arrangement. The DFT code then relaxed all but the semiconductor's middle in r²SCAN (PAW, 480 eV). A barrier joins r²SCAN's Fermi level to the bulk's HSE06 band edges through the electrostatic potential in that middle. It and the interface energy are means of the cell's two interfaces. The interface energy is against the bulk semiconductor and the strained contact, whose strain energy is the learned potential's, at the chemical potentials given, which are in the middle of any range that is left free, and against the pure element for any added atoms. That with no reservoir has each cell at the potentials that favour it least, of those that the two crystals allow. A relaxation has settled once its forces are under 0.12 eV/Å and the next step promises under 0.03 eV, or once they are under 0.35 eV/Å and two steps have gained under 0.03 eV.", "check_against_measurements": {"summary": "This method failed its comparison with measurements on such contacts. Against published electron barriers of 28 contacts on ZnO and β-Ga₂O₃, it was 0.57 eV off (root mean square), and 0.28 eV too low on average. The difference between two contacts was 0.75 eV off, which is worse than the 0.25 eV of predicting none, as it makes barriers vary with the metal far more than measured ones do. Compounds and interface energies are unchecked. That comparison came before the search was made to favour stoichiometric faces, and a rerun of most of its cases was still worse than predicting none. The calculated gaps of ZnO and β-Ga₂O₃ are only 2.50 and 4.19 eV, against a measured 3.35 (as quoted in Allen's thesis, University of Canterbury, 2008) and 4.88 (as quoted by Mock et al., Physical Review B 96, 245205, 2017), so hole barriers are probably too low. So these values are this method's, and aren't known to be a real contact's.", "properties": {}}, "notes": ["with one cell, the barrier is that of the arrangement found, and another search could give a different one", "arsenic's chemical potential is against its layers as r²SCAN relaxed them, which lie much further apart than in grey arsenic", "every interface is clean and at 0 K; the search lets the outer 3 to 4 Å of each crystal mix, which for a reactive metal can take up most or all of the contact, as that may be only 11 Å thick", "the search is short and can miss the lowest arrangement, and the barriers have no image lowering or band bending", "the k-mesh is shifted to leave out the zone's centre, so states at a band's very edge aren't sampled; a negative barrier means that the Fermi level lies in the band, and its size is rough", "in choosing the cells, any more or less O than a stoichiometric face has was priced at whichever end of the semiconductor's range of chemical potentials favours it least"], "caution": "Some of these results are doubtful; see the notes after them.", "electron_barrier_eV": 1.23, "hole_barrier_eV": 2.95, "hse06_band_gap_eV": 4.19, "interface_energy_J_per_m2": 1.6, "interface_energy_with_no_reservoir_J_per_m2": 1.6, "values_are": "means over the cells", "cells_without_a_result": 0, "barrier_standard_error_eV": 0.27, "barrier_standard_error_is": "from the 0.27 eV by which such a contact's cells usually scatter", "chemical_potentials_against_the_elements_eV": {"Ga": -2.61, "O": -1.74, "Rh": -0.52, "As": -0.52}, "cells": [{"contact_face": "(010)", "contact_strains_percent": [2.4, -0.3], "area_angstrom2": 35.3, "formula": "As16Ga32O48Rh16", "electron_barrier_eV": 1.23, "hole_barrier_eV": 2.95, "interface_energy_J_per_m2": 1.6, "k_mesh": [6, 4, 1], "largest_force_eV_per_angstrom": 0.078, "relaxation_settled": true, "thickest_mixed_layer_angstrom": 0.0, "contact_atoms": 32, "contact_atoms_over_3.6_angstrom_from_the_semiconductors": 24, "structure_from_the_learned_potential": {"lattice_angstrom": [[0.0, 5.808, 0.0], [-6.077, 0.0, 0.0], [-1.507, -1.302, 39.488]], "species": ["As", "As", "Rh", "Rh", "Rh", "Rh", "As", "As", "O", "O", "O", "O", "Ga", "Ga", "Ga", "Ga", "O", "O", "O", "O", "Ga", "Ga", "Ga", "Ga", "O", "O", "O", "O", "O", "O", "O", "O", "Ga", "Ga", "Ga", "Ga", "O", "O", "O", "O", "Ga", "Ga", "Ga", "Ga", "O", "O", "O", "O", "O", "O", "O", "O", "Ga", "Ga", "Ga", "Ga", "O", "O", "O", "O", "Ga", "Ga", "Ga", "Ga", "O", "O", "O", "O", "O", "O", "O", "O", "Ga", "Ga", "Ga", "Ga", "O", "O", "O", "O", "Ga", "Ga", "Ga", "Ga", "O", "O", "O", "O", "As", "As", "Rh", "Rh", "Rh", "Rh", "As", "As", "Rh", "As", "As", "Rh", "As", "Rh", "As", "Rh", "Rh", "As", "As", "Rh", "As", "Rh", "As", "Rh"], "cartesian_positions_angstrom": [[-6.078, 2.526, -15.277], [-2.029, 5.449, -15.264], [-4.336, 4.288, -15.238], [-3.767, 1.391, -15.214], [-0.753, 4.153, -13.704], [-1.259, 1.265, -13.681], [-5.162, 0.168, -13.496], [-2.966, 3.071, -13.492], [-1.499, 1.641, -11.064], [-1.48, 4.217, -10.996], [-4.586, 1.664, -10.958], [-4.593, 4.216, -10.919], [-3.068, 2.947, -10.823], [-6.071, 2.931, -10.706], [-1.506, 0.041, -10.076], [-4.561, 0.043, -10.03], [-3.019, 0.059, -9.028], [-0.013, 0.067, -9.003], [-3.028, 2.906, -8.892], [-0.013, 2.9, -8.83], [-4.542, 2.936, -7.834], [-1.537, 2.939, -7.808], [-3.037, 5.762, -7.051], [-0.003, 5.754, -7.048], [-4.552, 4.556, -6.995], [-1.525, 4.555, -6.964], [-4.55, 1.344, -6.886], [-1.528, 1.342, -6.873], [-3.041, 0.157, -5.052], [0.004, 0.154, -5.061], [-3.038, 2.77, -4.931], [0.0, 2.77, -4.931], [-1.519, 1.561, -4.864], [-4.557, 1.561, -4.864], [-3.038, 4.38, -4.054], [0.0, 4.38, -4.054], [-1.519, 4.423, -3.02], [-4.557, 4.423, -3.02], [-1.519, 1.426, -2.931], [-4.557, 1.426, -2.931], [0.0, 1.469, -1.897], [-3.038, 1.469, -1.897], [-1.519, 4.288, -1.087], [-4.557, 4.288, -1.087], [0.0, 3.079, -1.02], [-3.038, 3.079, -1.02], [0.0, 5.69, -0.913], [-3.038, 5.69, -0.913], [-1.519, 4.504, 0.913], [-4.557, 4.504, 0.913], [-1.519, 1.308, 1.02], [-4.557, 1.308, 1.02], [0.0, 0.099, 1.087], [-3.038, 0.099, 1.087], [-1.519, 2.918, 1.897], [-4.557, 2.918, 1.897], [0.0, 2.961, 2.931], [-3.038, 2.961, 2.931], [0.0, 5.772, 3.02], [-3.038, 5.772, 3.02], [-4.557, 0.006, 4.054], [-1.519, 0.006, 4.054], [0.0, 2.826, 4.864], [-3.038, 2.826, 4.864], [-4.557, 1.616, 4.931], [-1.519, 1.616, 4.931], [-4.554, 4.232, 5.062], [-1.522, 4.23, 5.053], [-0.007, 3.042, 6.873], [-3.032, 3.041, 6.886], [-0.007, 5.64, 6.967], [-3.034, 5.637, 6.998], [-4.561, 4.44, 7.05], [-1.519, 4.432, 7.053], [-0.016, 1.447, 7.81], [-3.021, 1.451, 7.835], [-4.568, 1.482, 8.83], [-1.507, 1.478, 8.894], [-4.571, 4.319, 9.005], [-1.502, 4.327, 9.03], [-3.044, 4.343, 10.034], [-6.066, 4.347, 10.077], [-4.551, 1.456, 10.708], [-1.549, 1.44, 10.824], [-3.073, 0.168, 10.927], [-3.068, 2.722, 10.962], [-6.036, 0.17, 10.996], [-6.058, 2.745, 11.062], [-1.439, 1.313, 13.493], [-3.638, 4.22, 13.501], [-5.805, 3.113, 13.678], [-5.305, 0.227, 13.705], [-2.237, 2.994, 15.217], [-2.81, 0.095, 15.24], [-0.5, 4.74, 15.266], [-4.551, 1.856, 15.275], [-5.873, 2.983, 17.104], [-1.518, 1.253, 17.056], [-3.53, 4.155, 17.05], [-5.255, 0.079, 17.081], [-4.542, 1.842, 18.858], [-2.207, 2.992, 18.854], [-0.506, 4.751, 18.855], [-2.84, 0.088, 18.848], [-5.878, 2.997, 20.64], [-1.504, 1.243, 20.628], [-3.543, 4.14, 20.636], [-5.245, 0.094, 20.637], [-4.552, 1.832, 22.429], [-2.215, 3.005, 22.411], [-0.489, 4.737, 22.44], [-2.831, 0.101, 22.382]]}, "structure_relaxed_in_r2scan": {"lattice_angstrom": [[0.0, 5.808, 0.0], [-6.077, 0.0, 0.0], [-1.547, -1.319, 39.562]], "species": ["As", "As", "Rh", "Rh", "Rh", "Rh", "As", "As", "O", "O", "O", "O", "Ga", "Ga", "Ga", "Ga", "O", "O", "O", "O", "Ga", "Ga", "Ga", "Ga", "O", "O", "O", "O", "O", "O", "O", "O", "Ga", "Ga", "Ga", "Ga", "O", "O", "O", "O", "Ga", "Ga", "Ga", "Ga", "O", "O", "O", "O", "O", "O", "O", "O", "Ga", "Ga", "Ga", "Ga", "O", "O", "O", "O", "Ga", "Ga", "Ga", "Ga", "O", "O", "O", "O", "O", "O", "O", "O", "Ga", "Ga", "Ga", "Ga", "O", "O", "O", "O", "Ga", "Ga", "Ga", "Ga", "O", "O", "O", "O", "As", "As", "Rh", "Rh", "Rh", "Rh", "As", "As", "Rh", "As", "As", "Rh", "As", "Rh", "As", "Rh", "Rh", "As", "As", "Rh", "As", "Rh", "As", "Rh"], "cartesian_positions_angstrom": [[-5.979, 2.515, -15.338], [-2.005, 5.437, -15.329], [-4.288, 4.288, -15.326], [-3.671, 1.408, -15.337], [-0.684, 4.213, -13.846], [-1.193, 1.303, -13.797], [-5.097, 0.178, -13.557], [-2.875, 3.072, -13.54], [-1.502, 1.64, -11.032], [-1.492, 4.201, -10.936], [-4.593, 1.675, -10.929], [-4.603, 4.217, -10.913], [-3.068, 2.948, -10.82], [-6.086, 2.929, -10.692], [-1.518, 0.038, -10.061], [-4.572, 0.044, -10.029], [-3.034, 0.058, -9.009], [-0.018, 0.065, -8.985], [-3.036, 2.907, -8.878], [-0.016, 2.902, -8.808], [-4.547, 2.938, -7.828], [-1.545, 2.942, -7.807], [-3.042, 5.761, -7.05], [-0.006, 5.752, -7.046], [-4.556, 4.554, -6.97], [-1.531, 4.554, -6.949], [-4.553, 1.342, -6.871], [-1.531, 1.341, -6.863], [-3.044, 0.163, -5.035], [0.0, 0.162, -5.041], [-3.038, 2.77, -4.931], [0.0, 2.77, -4.931], [-1.519, 1.561, -4.864], [-4.557, 1.561, -4.864], [-3.038, 4.38, -4.054], [0.0, 4.38, -4.054], [-1.519, 4.423, -3.02], [-4.557, 4.423, -3.02], [-1.519, 1.426, -2.931], [-4.557, 1.426, -2.931], [0.0, 1.469, -1.897], [-3.038, 1.469, -1.897], [-1.519, 4.288, -1.087], [-4.557, 4.288, -1.087], [0.0, 3.079, -1.02], [-3.038, 3.079, -1.02], [0.0, 5.69, -0.913], [-3.038, 5.69, -0.913], [-1.519, 4.504, 0.913], [-4.557, 4.504, 0.913], [-1.519, 1.308, 1.02], [-4.557, 1.308, 1.02], [0.0, 0.099, 1.087], [-3.038, 0.099, 1.087], [-1.519, 2.918, 1.897], [-4.557, 2.918, 1.897], [0.0, 2.961, 2.931], [-3.038, 2.961, 2.931], [0.0, 5.772, 3.02], [-3.038, 5.772, 3.02], [-4.557, 0.006, 4.054], [-1.519, 0.006, 4.054], [0.0, 2.826, 4.864], [-3.038, 2.826, 4.864], [-4.557, 1.616, 4.931], [-1.519, 1.616, 4.931], [-4.557, 4.225, 5.041], [-1.525, 4.224, 5.034], [-0.012, 3.045, 6.862], [-3.034, 3.044, 6.871], [-0.012, 5.64, 6.946], [-3.038, 5.64, 6.969], [-4.564, 4.442, 7.044], [-1.523, 4.433, 7.048], [-0.026, 1.443, 7.805], [-3.028, 1.448, 7.827], [-4.575, 1.483, 8.806], [-1.518, 1.479, 8.876], [-4.577, 4.321, 8.982], [-1.516, 4.329, 9.007], [-3.055, 4.342, 10.025], [-6.076, 4.349, 10.058], [-4.569, 1.458, 10.69], [-1.552, 1.438, 10.818], [-3.086, 0.169, 10.907], [-3.076, 2.711, 10.924], [-6.05, 0.186, 10.934], [-6.062, 2.747, 11.03], [-1.376, 1.317, 13.528], [-3.596, 4.21, 13.54], [-5.769, 3.086, 13.777], [-5.262, 0.176, 13.824], [-2.172, 2.983, 15.318], [-2.791, 0.102, 15.307], [-0.505, 4.76, 15.308], [-4.482, 1.873, 15.32], [-5.844, 2.987, 17.144], [-1.48, 1.233, 17.104], [-3.519, 4.151, 17.079], [-5.227, 0.08, 17.13], [-4.529, 1.84, 18.891], [-2.181, 3.012, 18.849], [-0.469, 4.757, 18.895], [-2.82, 0.105, 18.879], [-5.859, 2.967, 20.663], [-1.492, 1.232, 20.651], [-3.508, 4.122, 20.646], [-5.221, 0.06, 20.693], [-4.522, 1.839, 22.439], [-2.193, 2.992, 22.414], [-0.484, 4.729, 22.462], [-2.809, 0.086, 22.397]]}}], "notes_on_the_results": {"notes": ["the valence edge is the highest level on the k-mesh, without spin–orbit coupling, so the gap and the hole barrier may be a little over this method's converged values"]}, "run_times": ["structure search with the learned potential PET-MAD (112 atoms): 529 s on 16 vCPUs (AMD EPYC).", "r²SCAN relaxation (112 atoms): 169 s on 16 vCPUs (Intel Xeon).", "r²SCAN single point (112 atoms): 445 s on 16 vCPUs (Intel Xeon)."]}